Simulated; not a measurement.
{"formula": "VMnRh4Ga2", "space_group": "P4/mmm", "property": "plasma frequency and Fermi velocity", "method": {"name": "r²SCAN", "program": "The DFT code and BoltzTraP2 26.3.1", "known_error": "In our tests on 28 metals, its plasma frequencies missed the measured ones by 13% in the median and were mostly too high, most of all in the magnets Fe and FeSn, at 1.7 and 2.6 times the measured."}, "notes": ["BoltzTraP2 interpolated the bands from 1152 irreducible k-points. The sums over the Fermi surface are at 300 K, without spin–orbit coupling. The plasma frequency is Drude's, unscreened. All electrons are taken to have one mean free path λ, which isn't calculated. Correlations that make electrons heavier are left out.", "These are the figures of the magnetic order that is given, and can change much with that order.", "The remaining notes are on the crystal's structure and ground state.", "r²SCAN can give a metal moments that are too large, or that the real one lacks, and can choose the wrong order."], "structure": {"cell": {"a": 4.255, "c": 6.04}, "sites": [["V", "1a", 0, 0, 0], ["Mn", "1d", 0.5, 0.5, 0.5], ["Rh", "4i", 0, 0.5, 0.2452], ["Ga", "1b", 0, 0, 0.5], ["Ga", "1c", 0.5, 0.5, 0]], "relaxed_in": "r²SCAN", "starting_structure": "a calculated one from the Open Quantum Materials Database"}, "values": {"plasma_frequency_eV": 2.23, "rms_fermi_velocity_1e5_m_per_s": 2.59, "resistivity_times_mean_free_path_1e-16_ohm_m2": 32.8, "lowest_plasma_frequency_eV": 2.13, "highest_plasma_frequency_eV": 2.27, "resistivity_times_mean_free_path_along_best_axis_1e-16_ohm_m2": 30.2, "resistivity_times_mean_free_path_along_worst_axis_1e-16_ohm_m2": 39.7, "spin_polarisation_of_current_percent": 50}, "ground_state": {"method": "r²SCAN", "program": "dft", "energy_above_hull_meV_per_atom": 0, "magnetic_order": "ferromagnetic"}, "notes_on_the_results": {"notes": ["The plasma frequency is 2.27 eV in the ab plane and 2.13 along c, with a root mean square of 2.23.", "The resistivity times λ is 30.2 × 10⁻¹⁶ Ω m² in the ab plane and 39.7 along c, with a harmonic mean of 32.8.", "The mean plasma frequency is 1.93 eV for the majority spin and 1.11 eV for the minority spin, which add in squares. In these sums the two spins have 0.36 and 0.03 states per eV and atom, with root-mean-square velocities of 2.34 and 4.62 × 10⁵ m/s. With one relaxation time, the current's spin polarisation is 50%, in favour of the majority spin."]}, "run_times": {"this_property": ["r²SCAN single point with band energies, 8 runs (8 atoms, 768 k-points, spin-polarised): from 12 s (bands at 75 k-points) to 18 s (bands at 576 k-points) on 16 vCPUs (AMD EPYC), summing to 2.0 min.", "BoltzTraP2, band interpolation and Boltzmann transport, 4 runs (8 atoms, 12 bands): from 6 s (75 irreducible k-points) to 12 s (1,152 irreducible k-points) on 4 vCPUs (AMD EPYC), summing to 31 s.", "Together these used 35 vCPU-minutes."]}}